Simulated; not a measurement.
{"formula": "ThPuP2", "space_group": "R-3m", "property": "plasma frequency and Fermi velocity", "method": {"name": "r²SCAN", "program": "The DFT code and BoltzTraP2 26.3.1", "known_error": "In our tests on 28 metals, its plasma frequencies missed the measured ones by 13% in the median and were mostly too high, most of all in the magnets Fe and FeSn, at 1.7 and 2.6 times the measured."}, "notes": ["BoltzTraP2 interpolated the bands from 338 irreducible k-points. The sums over the Fermi surface are at 300 K, without spin–orbit coupling. The plasma frequency is Drude's, unscreened. All electrons are taken to have one mean free path λ, which isn't calculated. Correlations that make electrons heavier are left out.", "In reality an actinide's 5f bands are much changed by spin–orbit coupling and by correlation, which are left out, so these figures are only a rough guide wherever those bands reach the Fermi level.", "These are the figures of the magnetic order that is given, and can change much with that order.", "The remaining notes are on the crystal's structure and ground state.", "A partly filled 5f shell has several states in r²SCAN, and a calculation can end in one that is up to 0.1 eV per atom above the lowest, with another gap and another ranking of the magnetic orders. In our tests, r²SCAN's volumes for metals with moments on plutonium ran from 6% too small to 10% too large.", "The ground state's moments on plutonium are the spins alone, without the orbital moments that spin–orbit coupling brings. The real moments on plutonium, and their order, may be quite different, and in many such metals they vanish.", "DFT can miss strong correlation in the 5f bands of plutonium, so the real states at the Fermi level may be quite different.", "r²SCAN can give a metal moments that are too large, or that the real one lacks, and can choose the wrong order."], "caution": "Some of these results are doubtful; see the notes after them.", "values": {"plasma_frequency_eV": 1.21, "rms_fermi_velocity_1e5_m_per_s": 2.65, "resistivity_times_mean_free_path_1e-16_ohm_m2": 91.4, "lowest_plasma_frequency_eV": 1.17, "highest_plasma_frequency_eV": 1.29, "resistivity_times_mean_free_path_along_best_axis_1e-16_ohm_m2": 91.0, "resistivity_times_mean_free_path_along_worst_axis_1e-16_ohm_m2": 91.6}, "structure": {"cell": {"a": 4.109, "c": 20.099}, "sites": [["Th", "3a", 0, 0, 0], ["Pu", "3b", 0, 0, 0.5], ["P", "6c", 0, 0, 0.2487]], "relaxed_in": "r²SCAN", "starting_structure": "a calculated one from the Alexandria database"}, "ground_state": {"method": "r²SCAN", "program": "dft", "energy_above_hull_meV_per_atom": 0, "magnetic_order": "antiferromagnetic"}, "notes_on_the_results": {"notes": ["The plasma frequency is 1.17 eV in the ab plane and 1.29 along c, with a root mean square of 1.21. On their own k-mesh, these sums have 0.20 states per eV and atom at the Fermi level.", "The resistivity times λ is 91.6 × 10⁻¹⁶ Ω m² in the ab plane and 91.0 along c, with a harmonic mean of 91.4.", "In this method it has few carriers, whose number rests on a slight overlap of the bands, so these figures are only rough."]}, "run_times": {"this_property": ["r²SCAN single point with band energies, 5 runs (8 atoms, 432 k-points, spin-polarised): from 18 s (bands at 49 k-points) to 35 s (bands at 338 k-points) on 16 vCPUs (Intel Xeon), summing to 2.3 min.", "BoltzTraP2, band interpolation and Boltzmann transport, 3 runs (8 atoms, 12 bands): from 4 s (111 irreducible k-points) to 6 s (338 irreducible k-points) on 4 vCPUs (AMD EPYC), summing to 15 s.", "Together these used 38 vCPU-minutes."]}}